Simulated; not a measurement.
{"reaction": "Sc(acac)3 + H2O → Sc(OH)(acac)2 + Hacac", "what": "Exchange of acac in tris(acetylacetonato)scandium with H2O, in the gas", "ligands": {"acac": "acetylacetonato", "OH": "hydroxo"}, "about": "Each species is calculated as one uncharged molecule in vacuum, in its lowest form found, whatever its form in a real solid, liquid or vapour. Molecules are chosen to fill series, and some have never been made.", "series": ["Exchange of acac in M(acac)3 with H2O, in the gas", "Exchange of X in ScX3 with H2O, in the gas"], "method": {"program": "The DFT code, in Gaussian basis sets, with all electrons and scalar relativity (X2C).", "structures": "Shapes, conformers and spins were searched with the learned potential OrbMol-v2. The lowest few of each spin were then relaxed in PBE0-D3(BJ), which also gave the harmonic vibrations. That used x2c-TZVPPall on C and H, and the energies' basis on other atoms.", "energies": "Single points on those structures, each with a search for lower electronic states, in x2c-TZVPPall (quadruple zeta from K on) with added diffuse functions, and with no counterpoise correction. Open shells are unrestricted, and so is a singlet where that lowers it. Each species has the spin that is lowest in ωB97M-V, which is the main method. ωB97M(2) is a double hybrid.", "thermal_terms": "An ideal gas at 1 bar, of rigid rotors with PBE0-D3(BJ)'s unscaled harmonic vibrations. The entropy of modes under about 100 cm⁻¹ is damped by Grimme's formula. Only one conformer counts, so entropies and free energies of floppy molecules are rough. All the methods share these terms, and the spin–orbit shift.", "charges_and_bond_orders": "Intrinsic charges and spin populations come from the DFT code's own form of intrinsic atomic orbitals, and bond orders are Wiberg–Mayer indices in similar orbitals.", "spin_orbit_coupling": "Only degenerate radicals' first-order lowering is counted, from their PBE0 orbitals, or for a free atom from the DFT code's built-in PBE atom."}, "check_against_measurements": "This reaction counts as unchecked, as the check had too few cases like it. On 30 measured exchange enthalpies (nearly all the mean, per ligand, of replacing all of a centre's halides, methyls or hydrides with HF or water), ωB97M-V is off by a mean of 5 kJ/mol (11%), and passes the marks that were set beforehand.", "check_of_the_search": "Of 139 random reactions that were searched again, with 2.5 times the effort and other random starts, 0 of 263 species and 2 of 32 saddles came out over 4 kJ/mol lower. The largest fall in a barrier was 41 kJ/mol (13%). The reaction enthalpies moved by a mean of 0.1 kJ/mol (0.04%). That leaves out 1 whose repeat hadn't ended.", "products_less_reactants": {"enthalpy_at_298_K_kJ_per_mol": {"ωB97M-V": 85.7, "PBE0-D3(BJ)": 78.1, "r²SCAN-D4": 79.3, "ωB97M(2)": 88.5}, "agreement": "The 4 values agree on its sign. They span 10 kJ/mol, or 12% of ωB97M-V's.", "its_parts_kJ_per_mol": {"ωB97M-V electronic energy": 86.8, "spin–orbit shift": 0.0, "PBE0-D3(BJ) zero-point energy": 2.0, "heating to 298 K": -3.1}, "PBE0-D3(BJ)_entropy_at_298_K_J_per_mol_K": 67, "ωB97M-V_Gibbs_energy_at_1_bar_kJ_per_mol": {"298 K": 66, "500 K": 51, "700 K": 37}, "D3(BJ)_dispersion's_part_of_PBE0's_value_kJ_per_mol": 13.1}, "barrier": {"path": "One step, in the reactant's spin, in which one molecule of the co-reactant binds to the centre, and passes a hydrogen to the leaving ligand's donor atom. No other mechanism was searched, and one may be faster. Any complex of the two reactants isn't calculated here. Where a Lewis acid meets a base such as NH3 or H2O, the barrier from their complex can be higher by 100 kJ/mol or more.", "no_result": "In 32 tries the learned potential OrbMol-v2 found no saddle point that joins these reactants and products. That doesn't show that there is none."}, "species": [{"species": "Sc(acac)3", "name": "tris(acetylacetonato)scandium", "formula": "C15H21O6Sc", "spin": "singlet", "starts_relaxed": {"by the learned potential": 32, "by DFT, until clearly higher": 1}, "in_PBE0-D3(BJ)": {"bonds_to_the_centre": [{"ligand": "acac", "count": 3, "binds": "by 2 of its 2 possible donor atoms", "distances_Å": {"Sc–O": [2.088, 2.088]}, "sum_of_those_bonds'_orders": 0.85, "ligand's_intrinsic_charge_e": -0.49}], "angles_degrees": {"O–Sc–O": [81, 91, 92, 96, 97, 169, 170]}, "centre's_charge_e": {"intrinsic": 1.48, "Bader": 2.22}, "dipole_moment_D": 0.04, "highest_filled_level_eV": -6.43, "orbital_gap_eV": 5.08, "zero_point_energy_kJ_per_mol": 887.8, "entropy_at_298_K_J_per_mol_K": 724, "strongest_harmonic_infrared_bands_[cm⁻¹,km/mol]": [[449, 390], [1451, 358], [1510, 323], [1579, 1294], [1652, 2228]], "atoms_Å": "Sc 0.000 0.000 0.000; C 0.202 0.631 -4.361; C 0.385 -0.106 -3.069; O 0.031 0.510 -2.025; C 0.921 -1.397 -3.080; C 1.120 -2.153 -1.921; C 1.716 -3.524 -2.026; O 0.828 -1.762 -0.756; H 0.755 1.572 -4.315; H -0.853 0.885 -4.476; H 0.534 0.055 -5.223; H 1.199 -1.830 -4.030; H 1.028 -4.246 -1.581; H 2.635 -3.555 -1.437; H 1.933 -3.811 -3.053; C -0.847 -1.900 3.890; C -1.144 -1.413 2.505; O -0.194 -0.837 1.903; C -2.416 -1.614 1.960; C -2.773 -1.199 0.674; C -4.164 -1.446 0.175; O -1.991 -0.616 -0.130; H -0.016 -2.608 3.845; H -1.704 -2.376 4.361; H -0.515 -1.057 4.500; H -3.160 -2.113 2.563; H -4.114 -2.032 -0.745; H -4.623 -0.488 -0.080; H -4.786 -1.963 0.904; C 3.760 2.014 1.128; C 2.286 1.889 0.886; O 1.885 0.765 0.470; C 1.452 2.985 1.123; C 0.068 2.951 0.933; C -0.748 4.179 1.199; O -0.572 1.934 0.540; H 4.293 1.775 0.206; H 4.047 3.006 1.469; H 4.059 1.272 1.871; H 1.899 3.905 1.470; H -1.271 4.461 0.283; H -1.512 3.944 1.944; H -0.145 5.016 1.546"}}, {"species": "H2O", "name": "water", "formula": "H2O", "smiles": "O", "spin": "singlet"}, {"species": "Sc(OH)(acac)2", "name": "bis(acetylacetonato)(hydroxo)scandium", "formula": "C10H15O5Sc", "spin": "singlet", "starts_relaxed": {"by the learned potential": 32, "by DFT, until clearly higher": 1}, "in_PBE0-D3(BJ)": {"bonds_to_the_centre": [{"ligand": "OH", "count": 1, "distances_Å": {"Sc–O": 1.859}, "bond_order": 0.97, "relaxed_force_constant_N_per_m": 356, "ligand's_intrinsic_charge_e": -0.46}, {"ligand": "acac", "count": 2, "binds": "by 2 of its 2 possible donor atoms", "distances_Å": {"Sc–O": [2.083, 2.083]}, "sum_of_those_bonds'_orders": 0.86, "ligand's_intrinsic_charge_e": -0.5}], "angles_degrees": {"O–Sc–O": [81, 87, 109, 142]}, "centre's_charge_e": {"intrinsic": 1.45, "Bader": 2.17}, "dipole_moment_D": 1.87, "highest_filled_level_eV": -6.62, "orbital_gap_eV": 5.21, "zero_point_energy_kJ_per_mol": 623.6, "entropy_at_298_K_J_per_mol_K": 613, "strongest_harmonic_infrared_bands_[cm⁻¹,km/mol]": [[717, 264], [1450, 348], [1510, 292], [1580, 943], [1649, 1275]], "atoms_Å": "Sc 0.000 0.000 0.000; O -0.165 0.559 -1.765; H -0.250 0.846 -2.666; C -1.898 2.999 2.610; C -0.764 2.256 1.974; O -1.085 1.288 1.227; C 0.553 2.651 2.226; C 1.661 2.008 1.669; C 3.041 2.493 1.988; O 1.588 1.014 0.890; H -2.507 2.297 3.183; H -2.537 3.408 1.825; H -1.560 3.804 3.260; H 0.721 3.491 2.884; H 3.620 1.669 2.408; H 3.041 3.332 2.681; H 3.535 2.788 1.060; C -2.790 -3.341 0.685; C -1.460 -2.686 0.472; O -1.467 -1.423 0.403; C -0.309 -3.473 0.365; C 0.965 -2.935 0.166; C 2.148 -3.846 0.059; O 1.206 -1.697 0.065; H -3.450 -3.077 -0.144; H -2.718 -4.423 0.761; H -3.243 -2.938 1.593; H -0.409 -4.545 0.443; H 1.883 -4.894 0.182; H 2.619 -3.702 -0.916; H 2.884 -3.563 0.814"}}, {"species": "Hacac", "name": "acetylacetone (enol)", "formula": "C5H8O2", "smiles": "CC(=O)/C=C(/C)O", "spin": "singlet"}], "run_times": ["search over shapes, conformers and spins, with the learned potential OrbMol-v2, 4 runs (3 to 43 atoms): 13 to 494 s each on 4 vCPUs (AMD EPYC).", "PBE0-D3(BJ) relaxations and vibrations, in the DFT code (43 atoms): 501 s on 32 vCPUs (Intel Xeon).", "single points in four functionals, with PBE0's charges and bond orders, in the DFT code (43 atoms): 229 s on 32 vCPUs (Intel Xeon).", "PBE0-D3(BJ) relaxations and vibrations, in the DFT code, 2 runs (3 to 15 atoms): 7 to 47 s each on 4 vCPUs (AMD EPYC).", "single points in four functionals, with PBE0's charges and bond orders, in the DFT code, 2 runs (3 to 15 atoms): 13 to 66 s each on 4 vCPUs (AMD EPYC).", "PBE0-D3(BJ) relaxations and vibrations, in the DFT code (31 atoms): 447 s on 16 vCPUs (AMD EPYC).", "single points in four functionals, with PBE0's charges and bond orders, in the DFT code (31 atoms): 233 s on 16 vCPUs (AMD EPYC).", "search for the saddle point, with the learned potential OrbMol-v2 (46 atoms): 2,509 s on 4 vCPUs (AMD EPYC)."]}